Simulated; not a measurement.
{"film": "amorphous Ga–Zn oxide (Ga:Zn = 1:5)", "defect": "an added water molecule", "series": "Water molecules in amorphous Ga–Zn oxide (Ga:Zn = 1:5), from site to site", "method": "Plane-wave PAW DFT in our DFT code, at the one k-point (¼, ¼, ¼) and at the film's own fixed lattice. r²SCAN found the structures, with the middle of a smooth cutoff at 330 eV in the searches and then at 540 eV. HSE06, DD-PBE0 and HISS are single points at those structures, at 510 eV. DD-PBE0 has 1/ε∞ = 0.288 of exact exchange, by the film's calculated ε∞, and HISS is a double range-separated hybrid. An even number of electrons was relaxed without spin, and then tested for a lower magnetic state in r²SCAN, but not in the hybrids. \"HSE06, relaxed\" is no single point, but has each structure converged again in HSE06. At each charge DFT relaxed starting structures about the site. Where a first round of those gave a form of the wanted sort, with an even number of electrons, a learned potential proposed more. The lowest form of that sort was taken, which needn't be the lowest in the cell. Where hops were searched, it then settled, step by step, into any lower minimum that it reaches with its charge kept, either over less than 0.2 eV or, if that minimum is no hop away, by a way no higher than its lowest hop. The film wasn't annealed about it. Only the neutral molecule was searched, whole or split into two hydroxyls. For those, each H in turn was also tried on every O within 6 Å of the chosen one, so they needn't be neighbours. The first starts lay within about 3.5 Å of the chosen O, and were followed wherever they relaxed to. No dispersion correction was added, which would lower a molecule's energy in the film. Its turning and rattling are treated as harmonic vibrations, which is crude in a wide void. A formation energy counts from the free molecule at rest. The edges are from a 2×2×2 mesh through Γ. Electrons that spread over more than a quarter of the atoms are the band's, and give no value. Atoms' charges and spins, lengths and harmonic wavenumbers are r²SCAN's, the last with all but the defect's own atoms held. A free energy adds the ideal gases, those atoms' modes and an O₂'s spin states, less the chosen O's three modes for each O of the film that those atoms include or replace, and no other change in the film's vibrations or edges. To see whether the glass itself had relaxed, each of r²SCAN's forms was undone and relaxed, which can miss a gain. A form one hop away wasn't, and may include one. It's the end of a hop that was recorded, and others may end lower. In, Ga and Zn count as bonded to O, F or N within 2.65, 2.35 and 2.5 Å, and to Cl within 0.35 more. Two anions are bonded within 2.1 Å, or 2.3 with Cl. A metal's count of O leaves out an added O₂. Its bond to O is broken or made if it passes that length by 0.15 Å on both sides. Coordinates are in Å from the middle of the defect's anions, or from the O that has most of a lone hole, as are a form's distances to the chosen site and to other forms. The film's change leaves out any atom that is added or taken out, with its bonds.", "film's_making": "The film is modelled by 7 cubic, periodic and stoichiometric cells of 150 atoms, with no surface and no hydrogen of their own. A learned potential cooled each from a melt, at 30 K/ps from 1,900 to 700 K, at no pressure. Most compositions were cooled more slowly, but those like this one then tend to crystallise. 1 more of this film's cells was dropped for beginning to crystallise. r²SCAN relaxed the cells to zero pressure, though a cube keeps a shear stress of about 1 GPa, and aged them: it put a vacancy (neutral, and +2) or a proton at each O, or a hydride beside each metal atom, relaxed, undid that and relaxed again, and kept any form that was over 0.04 eV lower with no O–O or metal–metal bond. A wider search can still find lower ones. A sputtered or ALD film isn't made so, and its structure may differ.", "known_errors": "At 30 sites of ten such defects in three compositions, r²SCAN's search was repeated with up to twice the starts and other random shakes. Of their 55 forms, 51 kept their energy within 0.05 eV. The other four differed by 0.3 to 0.5 eV (20 to 35% of r²SCAN's mean gap), two each way, so a search can miss a lower form. In cells four times as large, relaxed again in r²SCAN at the lower cutoff and with no new search, 55 formation energies moved by 0.13 eV, and 39 levels by 0.12 (root mean squares; both about 9% of that gap). Those of charged added O, of two holes and of two trapped electrons moved by up to 0.5. At the same structures, 16 r²SCAN levels differed in VASP by 0.04 eV, and 47 formation energies by 0.08 (root mean squares; 3 and 6% of that gap).", "lab_check": "No energy or level of this defect in an amorphous film was compared with a measurement, so those and their trends with composition are unchecked. In crystals, the enthalpies of making Zn(OH)₂, GaOOH and In(OH)₃ from their metals' oxides and water vapour were compared with measured ones, at 298 K and with r²SCAN's harmonic modes. HSE06's were 20% off (0.14 eV for each H₂O; a root mean square), within our bar of 0.2 eV, DD-PBE0's 19%, HISS's 18% and r²SCAN's 6%. HSE06's changes between metals were off by 97% of the measured changes (0.2 eV), which misses our bar of 50%, mostly as it binds GaOOH's water too weakly. The other hybrids' were about as far off, and r²SCAN's by 25%.", "cell": {"atoms": "Ga12 Zn60 O78", "side_Å": 12.46, "film's_density_g/cm³": 5.27}, "site": "cell 4, site 113, an O that was chosen beside its cell's widest void", "cell's_gap_eV": {"r²SCAN": 1.33, "HSE06": 2.53, "DD-PBE0": 3.6, "HISS": 3.41, "HSE06, relaxed": 2.57}, "charges": [{"charge": "0", "starting_structures": "170", "it_is": "two hydroxyls", "its_anions": [{"atom": "O", "its_metals_(and_how_many_O_each_has)": "Ga at 1.90 Å (4 O), Zn at 2.01 Å (4 O), Zn at 2.10 Å (5 O)", "Bader_charge_e": -1.32}, {"atom": "O", "its_metals_(and_how_many_O_each_has)": "Zn at 1.95 Å (4 O), Zn at 2.06 Å (5 O)", "Bader_charge_e": -1.25}], "hydrogen": [{"nearest_O_Å": 0.97, "next_O_Å": 2.12, "between_those_O_Å": 3.08, "nearest_O's_metals": "Zn at 1.95 Å (4 O), Zn at 2.06 Å (5 O)", "other_H_Å": 3.423, "Bader_charge_e": 0.55}, {"nearest_O_Å": 1.027, "next_O_Å": 1.51, "between_those_O_Å": 2.51, "nearest_O's_metals": "Ga at 1.90 Å (4 O), Zn at 2.01 Å (4 O), Zn at 2.10 Å (5 O)", "other_H_Å": 3.423, "Bader_charge_e": 0.65}], "from_the_chosen_site_Å": 2.97, "film's_change": {"furthest_move": "Zn by 0.89 Å", "move_over_0.5_Å": "4 Zn", "bonds_broken": "2 Zn–O", "bonds_made": "1 Ga–O and 1 Zn–O"}, "its_own_atoms'_wavenumbers_cm⁻¹": [3624, 2521, 1254, 1143, 1067, 548, 489, 469, 414, 327, 241, 160], "formation_energy_eV": {"r²SCAN": -1.65, "HSE06": -1.34, "DD-PBE0": -1.36, "HISS": -1.38, "HSE06, relaxed": -1.32}, "to_add_for_a_free_energy_eV": {"against": "0.01 bar of H₂O", "100 °C": 0.83}, "lowest_form_of_the_other_sort": {"it_is": "a whole molecule", "its_anions": [{"atom": "O", "its_metals_(and_how_many_O_each_has)": "Zn at 2.02 Å (4 O)", "Bader_charge_e": -1.3}], "hydrogen": [{"nearest_O_Å": 1.002, "next_O_Å": 1.69, "between_those_O_Å": 2.68, "nearest_O's_metals": "Zn at 2.02 Å (4 O)", "other_H_Å": 1.65, "Bader_charge_e": 0.62}, {"nearest_O_Å": 1.033, "next_O_Å": 1.43, "between_those_O_Å": 2.46, "nearest_O's_metals": "Zn at 2.02 Å (4 O)", "other_H_Å": 1.65, "Bader_charge_e": 0.65}], "from_the_chosen_site_Å": 4.07, "film's_change": {"furthest_move": "O by 1.13 Å", "move_over_0.5_Å": "1 O and 1 Zn", "bonds_broken": "1 Zn–O", "bonds_made": "1 Zn–O"}, "its_own_atoms'_wavenumbers_cm⁻¹": [2974, 2425, 1639, 1132, 1027, 840, 413, 271, 183], "formation_energy_eV": {"r²SCAN": -1.15, "HSE06": -0.81, "DD-PBE0": -0.81, "HISS": -0.83, "HSE06, relaxed": -0.79}, "to_add_for_a_free_energy_eV": {"against": "0.01 bar of H₂O", "100 °C": 0.83}}}], "two_hydroxyls_over_the_whole_molecule_eV": {"r²SCAN": -0.5, "HSE06": -0.53, "DD-PBE0": -0.55, "HISS": -0.56, "HSE06, relaxed": -0.53}, "notes": ["In the form of the other sort, the film doesn't go back once the defect is undone, but in r²SCAN stays 0.08 eV over where it began."], "note_on_the_runs": "A run of rough relaxations has up to four, with the time of all and the steps of the longest.", "run_times": ["rough r²SCAN relaxations of a search, in our DFT code, 46 runs (150 to 153 atoms): 181 to 1,707 s each on 4 vCPUs (AMD EPYC, Intel Xeon).", "relaxations with a learned potential, and not DFT (153 atoms): 6 s on one shared H100.", "r²SCAN relaxation and single point, in our DFT code, 4 runs (150 to 153 atoms): 129 to 274 s each on 8 vCPUs (AMD EPYC, Intel Xeon).", "single points in HSE06, DD-PBE0, HISS, with the search for lower states, in our DFT code, 2 runs (153 atoms): 38 to 42 s each on one H100.", "HSE06 relaxation and single point, in our DFT code, 2 runs (153 atoms): 21 to 38 s each on one H100.", "r²SCAN force constants by finite differences, in our DFT code, 3 runs (150 to 153 atoms): 213 to 1,175 s each on 8 vCPUs (AMD EPYC, Intel Xeon).", "the molecule H₂O in each method, with its modes, in our DFT code (3 atoms): 207 s on 8 vCPUs (AMD EPYC 9755).", "rough r²SCAN relaxations of a search, in our DFT code (150 atoms): 7 s on one H200.", "r²SCAN relaxation and single point, in our DFT code (150 atoms): 11 s on one H200.", "single points in HSE06, DD-PBE0, HISS, with the search for lower states, in our DFT code (150 atoms): 37 s on one H200.", "HSE06 relaxation and single point, in our DFT code (150 atoms): 18 s on one H200.", "single points in r²SCAN, HSE06, DD-PBE0, HISS, with the search for lower states, in our DFT code (150 atoms): 104 s on one H200.", "single points in HSE06, with the search for lower states, in our DFT code (150 atoms): 29 s on one H200."]}